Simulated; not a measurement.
{"material": "amorphous Ge₃₀Si₃₀Se₄₀", "nominal_atomic_percent": {"Ge": 30.0, "Se": 40.0, "Si": 30.0}, "how_its_cells_were_made": "A learned potential (a NEP) cooled 6 melts of about 100 atoms (starting temperature 1200 K) at 0.7 K/ps, under 0.3 GPa, and another, PET-MAD, annealed them. VASP, in r²SCAN+rVV10 without spin, then relaxed each glass's atoms and volume at 0 K. The melts were cooled under a load, which was chosen to bring six trial glasses near their measured densities. So fast a quench leaves more disorder than a real glass has, and the composition may really crystallise or unmix.", "cell": "Number 1 of 6. One cell's values scatter about the glass's.", "atoms_in_the_cell": {"Ge": 30, "Se": 40, "Si": 30}, "structure": {"method": "A learned potential's quench, last relaxed in r²SCAN+rVV10 by our DFT code.", "cubic_cell_side_angstrom": 13.784, "positions_angstrom": {"Ge": [[9.51, 1.91, 10.79], [6.3, 5.88, 2.64], [10.05, 5.65, 5.86], [4.88, 7.31, 8.22], [9.35, 7.78, 4.8], [6.85, 4.35, 12.71], [2.12, 12.57, 6.87], [7.37, 9.86, 11.58], [2.81, 10.2, 13.55], [9.04, 1.93, 5.48], [1.86, 7.93, 0.03], [1.81, 3.55, 7.47], [4.96, 9.95, 0.87], [3.18, 5.76, 0.67], [9.11, 6.14, 1.29], [5.76, 6.29, 0.23], [4.18, 8.81, 2.93], [6.8, 8.58, 13.77], [4.7, 0.5, 6.52], [5.4, 10.89, 8.2], [2.6, 0.75, 5.06], [8.55, 5.46, 7.82], [5.43, 9.13, 5.02], [6.63, 3.81, 3.92], [9.04, 3.99, 4.33], [10.03, 8.09, 2.41], [10.43, 4.41, 2.4], [6.96, 7.22, 4.72], [10.18, 5.79, 12.84], [7.23, 10.8, 5.22]], "Se": [[13.4, 11.85, 3.77], [9.12, 13.02, 2.94], [2.82, 0.72, 11.27], [3.15, 3.69, 5.23], [2.08, 4.11, 11.7], [1.67, 8.77, 3.32], [9.13, 7.45, 11.42], [5.73, 12.01, 1.84], [11.97, 12.5, 0.76], [12.87, 1.74, 3.2], [7.97, 13.37, 7.97], [12.57, 5.38, 12.78], [3.86, 6.41, 3.07], [3.97, 12.9, 8.43], [3.37, 11.92, 4.65], [11.03, 12.21, 10.75], [0.29, 1.49, 7.32], [5.48, 2.39, 12.9], [11.59, 7.21, 8.62], [13.05, 1.6, 12.09], [0.29, 5.4, 6.77], [8.26, 9.19, 8.38], [11.26, 3.23, 9.14], [3.4, 5.48, 8.77], [1.42, 7.91, 11.41], [2.08, 1.87, 0.93], [0.63, 8.65, 7.93], [12.37, 8.1, 2.91], [1.96, 12.18, 0.81], [10.33, 2.61, 0.6], [12.24, 9.35, 12.42], [11.27, 10.68, 6.78], [6.19, 1.65, 2.95], [6.61, 4.92, 10.33], [5.6, 11.62, 11.77], [0.84, 11.64, 10.45], [8.89, 11.26, 13.45], [0.58, 4.88, 2.72], [5.33, 8.04, 10.57], [11.0, 0.71, 6.02]], "Si": [[9.22, 3.64, 12.48], [4.87, 3.75, 9.38], [13.78, 11.32, 1.54], [7.92, 1.86, 7.57], [3.91, 2.76, 11.28], [11.09, 11.27, 12.84], [12.5, 3.24, 13.59], [5.67, 2.47, 7.53], [5.31, 4.08, 5.92], [1.4, 10.71, 4.54], [12.6, 10.56, 10.46], [2.33, 10.02, 11.21], [12.45, 3.97, 3.63], [0.21, 2.93, 1.62], [12.2, 4.47, 5.92], [7.64, 11.26, 2.88], [12.28, 9.37, 8.4], [4.05, 9.28, 6.99], [6.41, 6.03, 6.77], [9.2, 9.65, 6.31], [9.37, 7.3, 9.14], [7.7, 0.47, 4.24], [8.49, 9.67, 1.39], [6.74, 13.02, 6.02], [1.46, 2.05, 12.5], [1.84, 10.15, 6.74], [12.05, 2.41, 7.07], [0.12, 8.94, 1.42], [8.89, 3.38, 8.99], [4.51, 10.21, 10.3]]}}, "density": {"method": "The volume that VASP's r²SCAN+rVV10 gave after the learned potential's quench.", "known_error": "It was about 4% under the measured density in 32 chalcogenide glasses and films.", "g_per_cm3": 3.92}, "thermal_conductivity": {"method": "Calculated by the harmonic theory of Allen and Feldman, in r²SCAN+rVV10 without spin, by our plane-wave PAW DFT code. That relaxed the cell's atoms again at its volume, to 0.003 eV/Å, and found its force constants by perturbation theory, at 300 eV and Γ. They were interpolated to 4×4×4 wavevectors, with the long-ranged forces of the Born charges. A mode's diffusivity sums its couplings to the others by the heat flux, and we gave that sum's delta function a Gaussian's standard deviation of 0.56 meV, which is four spacings of the lower half of the modes. The modes have Bose–Einstein statistics, and the structure is frozen at every temperature. Anharmonicity, the long free paths of sound waves, any electrons' heat and a film's interfaces are left out.", "known_error": "It usually reads low, and it failed its check on changes. For about 35 chalcogenide glasses and films at room temperature, it gave a median of about 0.75 of the measured value, and 0.6 to 1.15 for eight in ten. Most bulk selenides read about 0.7, as did Ge₂Sb₂Te₅, the best-measured film, while one laboratory's films and two Te-rich glasses mostly read high. It followed the changes among bulk Ge–Ga–Se glasses, but among like tellurides it did worse than assuming none. Other temperatures are unchecked, and many such glasses soften or crystallise below 600 K.", "at_300_k_w_per_m_k": 0.209, "along_x_y_and_z_at_300_k_w_per_m_k": [0.243, 0.164, 0.22], "by_temperature_w_per_m_k": {"100 K": 0.176, "150 K": 0.193, "200 K": 0.202, "250 K": 0.206, "300 K": 0.209, "400 K": 0.212, "500 K": 0.213, "600 K": 0.214}}, "dielectric_response": {"method": "Perturbation theory in r²SCAN+rVV10 by our DFT code, on one shifted k-point, with the ions' part from the harmonic modes at Γ. One soft mode can dominate that part in a cell.", "known_error": "These weren't checked against measurements, and defect levels in a quenched cell's gap can inflate them. In 99 chalcogenide cells the electronic constant was a median 6% above that of a method in VASP, and the static one 9%. In this cell, the program warned that the k-points may be too few for this response.", "electronic_dielectric_constant": 9.38, "static_dielectric_constant": 13.7, "mean_born_charges_e": {"Ge": 0.78, "Se": -1.65, "Si": 1.42}}, "run_times": ["r²SCAN+rVV10 relaxation, perturbation theory with a field and Allen–Feldman sums in our DFT code (100 atoms): 715 s on 16 vCPUs (AMD EPYC)."]}